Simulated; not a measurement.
{"formula": "Ni2IrSe6", "space_group": "C2/m", "property": "relaxed structure and formation energy", "method": {"name": "r²SCAN+rVV10", "program": "dft", "known_error": "On layered crystals in our tests, it missed measured formation enthalpies by 0.08 eV per atom and volumes by 1.9% on average. Its competing phases and elements may have used any of our builds. Put on one zero, their energies agreed within 0.13 meV per atom in nine of ten, but about one magnetic run in fifty ended in another state."}, "notes": ["A learned potential took the relaxation's first steps, and DFT finished it. No distortion of lower symmetry was looked for, except any that an order of spins or orbitals brings, so the crystal may be unstable against one.", "The values with spin–orbit coupling rest on a further run, with no atom moved. All the others leave it out.", "The hull is built from a list of measured and predicted phases of these elements, in the same method. Most of those were relaxed by a learned potential and then loosely by DFT, which in a few left the potential's cell as it was.", "In our tests the cohesive energies of 22 transition metals missed by 0.4 eV per atom on average, and a compound carries its elements' errors in proportion.", "The states at the Fermi level are averaged over about 0.1 eV.", "A label such as Se1 counts that element's sites, in the structure's order.", "The formation energy is relative to ferromagnetic fcc Ni, fcc Ir and trigonal Se.", "Our list of phases has no other structure of this formula, so none was compared."], "values": {"formation_energy_eV_per_atom": -0.347, "energy_above_hull_meV_per_atom": 21, "cohesive_energy_eV_per_atom": 4.08, "band_gap_eV": 0.0, "states_at_fermi_level_per_eV_per_atom": 0.25, "unenhanced_sommerfeld_coefficient_mJ_per_K2_per_mol_of_atoms": 0.58, "density_g_per_cm3": 7.72, "volume_Å3_per_atom": 18.72, "magnetic_order": "none", "formation_energy_with_spin_orbit_eV_per_atom": -0.347, "band_gap_with_spin_orbit_eV": 0.0, "states_at_fermi_level_with_spin_orbit_per_eV_per_atom": 0.26, "dimensions_of_bonding": 2, "is_polar": false, "nearest_neighbours_Å": {"Ni–Se": 2.37, "Ir–Se": 2.47}, "neighbours": {"Ni": "6 Se (1 at 2.37, 2 at 2.38 and 3 at 2.41 Å) [NiSe₆ octahedron, angles 82 to 99°]", "Ir": "6 Se at 2.47 Å [IrSe₆ octahedron, angles 83 to 97°]", "Se1": "3 Ni (1 at 2.37 and 2 at 2.38 Å)", "Se2": "2 Ni at 2.41 Å and 1 Ir at 2.47 Å", "Se3": "1 Ni at 2.41 Å and 2 Ir at 2.47 Å"}, "shortest_distances_of_other_pairs_Å": {"Ni–Ni": 3.55, "Ir–Ir": 3.61, "Ni–Ir": 3.62}, "lowest_mixture_of_other_formulas": [{"formula": "NiSe2", "space_group": "Pa-3", "share_of_atoms": 0.667, "formation_energy_eV_per_atom": -0.346, "structure_is_from": "the Materials Project"}, {"formula": "IrSe2", "space_group": "Pnma", "share_of_atoms": 0.333, "formation_energy_eV_per_atom": -0.414, "structure_is_from": "the Materials Project"}], "energy_above_that_mixture_meV_per_atom": 21}, "structure": {"cell": {"a": 11.843, "b": 3.608, "c": 7.94, "beta": 96.64}, "sites": [["Ni", "4i", 0.3294, 0, 0.6659], ["Ir", "2a", 0, 0, 0], ["Se", "4i", 0.1429, 0, 0.52], ["Se", "4i", 0.197, 0, 0.1419], ["Se", "4i", 0.4765, 0, 0.2052]], "relaxed_in": "r²SCAN+rVV10", "before_relaxation": {"source": "a calculated one from the Alexandria database", "space_group": "C2/m", "cell": {"a": 12.015, "b": 3.659, "c": 8.01, "beta": 96.24}, "sites": [["Ni", "4i", 0.3295, 0, 0.6663], ["Ir", "2a", 0, 0, 0], ["Se", "4i", 0.1445, 0, 0.5199], ["Se", "4i", 0.1954, 0, 0.141], ["Se", "4i", 0.4777, 0, 0.2052]]}}, "notes_on_the_results": {"notes": ["Through its 6 Se, Ni shares edges with 4 Ni and 2 Ir. Through its 6 Se, Ir shares edges with 4 Ni and 2 Ir.", "The strongest bonds, judged by their lengths, form layers, and the shortest contact between those is Se–Se at 3.25 Å.", "No lower state came from starting with parallel or opposed spins."]}, "run_times": {"relaxation_and_ground_state": ["The learned potential PET-OMat, first guess at the structure, which DFT may not use (9 atoms): 12 s on 4 vCPUs (AMD EPYC).", "r²SCAN+rVV10 single point (9 atoms, 60 k-points, spin-polarised): 16 s on 4 vCPUs (AMD EPYC).", "r²SCAN+rVV10 single point, 9 runs (light settings): from 8 s (9 atoms, 288 k-points) to 38 s (18 atoms, 144 k-points, spin-polarised) on 16 vCPUs (AMD EPYC), summing to 2.8 min.", "r²SCAN+rVV10 relaxation, 2 runs (9 atoms): 17 s (240 k-points, 7 steps) and 19 s (540 k-points, 4 steps) on 16 vCPUs (AMD EPYC).", "r²SCAN+rVV10 single point with band energies (9 atoms, 288 k-points, bands at 353 k-points): 12 s on 16 vCPUs (AMD EPYC).", "r²SCAN+rVV10 single point with density of states (9 atoms, 128 k-points, 1,024-point k-mesh for the density of states): 22 s on 16 vCPUs (AMD EPYC).", "r²SCAN+rVV10+SOC single point with density of states (9 atoms, 128 k-points, 1,024-point k-mesh for the density of states): 40 s on 16 vCPUs (AMD EPYC).", "Together these used 76 vCPU-minutes."]}}